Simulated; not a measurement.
{"formula": "Pb3BiV3O12", "space_group": "Cc", "property": "an insulator's quasiparticle gap, as photoemission measures it", "method": {"name": "G₀W₀, starting from the crystal as relaxed in r²SCAN", "program": "dft", "settings": {"start": "HSE06"}, "as_run": ["G₀W₀ from HSE06, by the DFT code, on the structure that r²SCAN relaxed in the DFT code, with the screening's full dependence on frequency and without spin–orbit coupling or phonons."], "by_quantity": ["band gap, least direct gap: G₀W₀ from HSE06"], "in_general": "One step of many-body perturbation theory corrects a starting functional's band edges for screened exchange and correlation. Excitons, phonons and spin–orbit coupling, which usually lower absorption edges, are left out. Started from r²SCAN it averaged 0.1 eV above 24 simple solids' measured gaps, and started from HSE06 0.3, scattering by 0.2. Those tests extrapolated the basis, where this calculation takes the DFT code's correction for it, and their errors needn't hold where compact d or f levels form a band edge. The DFT code calculates the quasiparticle levels. Our own scripts extrapolate them in k-points, apply the DFT code's correction for the incomplete basis, interpolate the corrections onto the crystal's denser bands, and for heavy atoms may estimate spin–orbit coupling from its effect in r²SCAN.", "caveats": ["The real crystal is cubic, with Pb and Bi mixed on one site. This is an ordered model of it."]}, "notes": ["G₀W₀ from HSE06, by the DFT code, on the structure that r²SCAN relaxed in the DFT code, with the screening's full dependence on frequency and without spin–orbit coupling or phonons."], "caution": "Some of these results are doubtful; see the notes after them.", "values": {"band_gap_by_G₀W₀_from_HSE06_in_eV": 4.38, "least_direct_gap_by_G₀W₀_from_HSE06_in_eV": 4.5, "excess_of_the_least_direct_gap_over_the_band_gap_by_G₀W₀_from_HSE06_in_eV": 0.11}, "structure": {"cell": {"a": 10.793, "b": 15.259, "c": 9.339, "beta": 125.29}, "sites": [["Pb", "4a", 0, -0.0011, 0], ["Pb", "4a", 0.0828, 0.4217, 0.3463], ["Pb", "4a", 0.0958, 0.2506, 0.6848], ["Bi", "4a", 0.3375, 0.1646, 0.3456], ["V", "4a", 0.2526, 0.3719, 0.0987], ["V", "4a", 0.3135, 0.0628, 0.9693], ["V", "4a", 0.4429, 0.3104, 0.7148], ["O", "4a", 0.0514, 0.1165, 0.1912], ["O", "4a", 0.068, 0.3469, 0.9228], ["O", "4a", 0.1491, 0.0799, 0.7709], ["O", "4a", 0.2529, 0.3288, 0.5703], ["O", "4a", 0.2594, 0.4041, 0.2769], ["O", "4a", 0.2826, 0.0776, 0.1304], ["O", "4a", 0.3141, 0.4564, 0.037], ["O", "4a", 0.3626, 0.2798, 0.1536], ["O", "4a", 0.3806, 0.0427, 0.4876], ["O", "4a", 0.4449, 0.1335, 0.9941], ["O", "4a", 0.4794, 0.2067, 0.6742], ["O", "4a", 0.4879, 0.3211, 0.9214]], "relaxed_in": "r²SCAN", "starting_structure": "a calculated one from the Materials Project"}, "notes_on_the_results": {"notes": ["Band gap by G₀W₀: 4.38 eV, indirect, from the zone-boundary point k = (1, 0, −0.5) to the zone-boundary point k = (0, 0, 0.5). The least direct gap is 4.50 eV, at a point near k = (0.03, 1, −0.43). In r²SCAN the conduction-band bottom is at a point near k = (0, 0.5, 0), where G₀W₀'s band is too near its own bottom to tell which is lower. Here k is in the reciprocal axes of the conventional cell.", "In HSE06, G₀W₀'s two edge states lie 3.73 eV apart. With bare exact exchange in place of HSE06's exchange and correlation they would lie 12.5 eV apart, so screening takes back 8.1 eV. The quasiparticles' weights Z are 0.79 at the top and 0.77 at the bottom.", "Convergence: 8 k-points, with the screening and the empty bands cut off at 100 eV, give an unconverged 4.64 eV between the final edge states. Extrapolating the mesh, from 4 and 8 points, changes that by −0.02 eV. The DFT code's own correction for the incomplete basis, taken from two further runs on that finer mesh, one without it and one with it and with the program's own choice of bands and screening cutoff, changes those states' separation by −0.23 eV. The numerical error is about ±0.25 eV, mostly from the basis. That error's share from the basis isn't measured for this crystal, but is taken as 40% of the correction, and at least 0.25 eV.", "The compact d levels of V converge very slowly with the basis in GW, so where they form a band edge, the gap rests on the DFT code's correction for that basis, and may be off by a few tenths of an eV. But its accuracy isn't established for V, where the error may be larger. Spin–orbit coupling narrows r²SCAN's gap by 0.24 eV."], "on_the_method": {"caveats": ["The compact d levels of V converge very slowly with the basis in GW, so where they form a band edge, the gap rests on the DFT code's correction for that basis, and may be off by a few tenths of an eV. But its accuracy isn't established for V, where the error may be larger.", "The numerical error is about ±0.25 eV, mostly from the basis. That error's share from the basis isn't measured for this crystal, but is taken as 40% of the correction, and at least 0.25 eV."], "uncertainty_of_the_calculation": {"band gap": "0.25 eV"}}}, "run_times": {"this_calculation": ["G₀W₀@HSE06 quasiparticle energies with their ground state (38 atoms, 4 k-points, 1,593 bands, 100 eV screening cutoff): 93 s on 16 vCPUs (AMD EPYC).", "G₀W₀@HSE06 quasiparticle energies with their ground state (38 atoms, 2×2×2 k-mesh, 1,593 bands, 100 eV screening cutoff): 87 s on 60 vCPUs (AMD EPYC).", "G₀W₀@HSE06 quasiparticle energies without the basis correction, with their ground state (38 atoms, 2×2×2 k-mesh, 1,593 bands, 100 eV screening cutoff): 5.2 min on 16 vCPUs (Intel Xeon).", "G₀W₀@HSE06 quasiparticle energies with the basis correction, with their ground state (38 atoms, 2×2×2 k-mesh, 1,007 bands, 101 eV screening cutoff): 5.5 min on 16 vCPUs (Intel Xeon).", "r²SCAN single point with band energies, 2 runs (38 atoms, 3×3×3 k-mesh): 19 s (bands at 1 k-point) and 19 s (bands at 2 k-points) on 16 vCPUs (AMD EPYC).", "r²SCAN+SOC single point with band energies (38 atoms, 3×3×3 k-mesh, with a search for the band edges over many further k-points): 91 s on 16 vCPUs (AMD EPYC).", "Together these used 5.3 vCPU-hours."]}}